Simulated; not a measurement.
{"formula": "Pb5S2I6", "space_group": "C2/m", "property": "relaxed structure and ground state", "method": {"name": "r²SCAN", "program": "ABINIT 10.8.3", "in_general": "The crystal is relaxed with density functional theory in ABINIT, a plane-wave PAW code, using r²SCAN, a meta-GGA functional, with spin. DFT starts from a learned potential's guess (PET-MAD or PET-OMat) where that lies near the starting structure, and from the starting structure too where the guess goes far. A few collinear magnetic orders are tried wherever a moment survives, and the relaxation keeps the starting symmetry unless such an order lowers it. All this is at 0 K, for perfectly ordered crystals, without zero-point energy, spin–orbit coupling, a Hubbard U or long-range dispersion forces. ABINIT's PAW files are the JTH set, which was made with PBE.", "caveats": ["Spin–orbit coupling, which is left out, may narrow this gap. In our tests on 186 insulators with lead, pooled over methods from PBE and r²SCAN to hybrids and G₀W₀, it took 0.3 eV off the gap in the median, and up to 1.4."]}, "values": {"volume_Å3_per_atom": 37.49, "density_g_per_cm3": 6.34, "formation_energy_eV_per_atom": -0.74, "band_gap_eV": 2.16, "least_direct_gap_eV": 2.16, "magnetic_order": "none"}, "structure": {"cell": {"a": 14.747, "b": 4.491, "c": 14.882, "beta": 98.49}, "sites": [["Pb", "2a", 0, 0, 0], ["Pb", "4i", 0.1299, 0, 0.4639], ["Pb", "4i", 0.2155, 0, 0.757], ["S", "4i", 0.2808, 0, 0.5948], ["I", "4i", 0.1249, 0, 0.201], ["I", "4i", 0.3687, 0, 0.0674], ["I", "4i", 0.4254, 0, 0.359]], "relaxed_in": "r²SCAN", "starting_structure": "a measured one from the Crystallography Open Database", "before_relaxation": {"space_group": "C2/m", "cell": {"a": 14.338, "b": 4.437, "c": 14.552, "beta": 98.04}, "sites": [["Pb", "2a", 0, 0, 0], ["Pb", "4i", 0.1266, 0, 0.4633], ["Pb", "4i", 0.2164, 0, 0.7606], ["S", "4i", 0.2803, 0, 0.5943], ["I", "4i", 0.1185, 0, 0.2043], ["I", "4i", 0.3637, 0, 0.064], ["I", "4i", 0.4266, 0, 0.3565]]}}, "measured": ["Measured at an unlisted temperature: a = 14.338 Å, b = 4.437 Å, c = 14.552 Å and β = 98.04° (Zeitschrift für Naturforschung B 25, 223, 1970; COD 7222854). The relaxed volume is 6.3% larger. In the measured cell, the relaxed fractional coordinates put every atom within 0.11 Å of its measured place."], "notes_on_the_results": {"notes": ["Relaxed Pb₅S₂I₆: space group C2/m, 13 atoms in the primitive cell, 37.49 Å³ per atom, 6.34 g/cm³", "Neighbours: Pb1 has 6 I (4 at 3.22 and 2 at 3.27 Å) [PbI₆ octahedron]. Pb2 has 3 S (1 at 2.73 and 2 at 2.81 Å) and 5 I (2 at 3.65 and 3 at 3.90 Å). Pb3 has 1 S at 2.73 Å and 6 I (2 at 3.25, 2 at 3.36 and 2 at 3.79 Å). S has 4 Pb (2 at 2.73 and 2 at 2.81 Å). I1 has 3 Pb (2 at 3.25 and 1 at 3.27 Å). I2 has 4 Pb (2 at 3.22 and 2 at 3.79 Å, the nearest two 88° apart). I3 has 6 Pb (2 at 3.36, 2 at 3.65 and 2 at 3.90 Å).", "The strongest bonds, judged by their lengths, form layers, and the shortest contact between those is Pb–I at 3.79 Å.", "Formation energy: −0.740 eV per atom, from fcc Pb (space group Fm-3m), orthorhombic S₈ (space group Fddd) and solid I₂ (space group Cmce).", "Magnetism: no moments survive from a start with parallel spins.", "Band gap (r²SCAN): 2.16 eV, direct, at the zone-boundary point k = (1, 0, 0). Spin–orbit coupling, which is left out, may narrow this gap. In our tests on 186 insulators with lead, pooled over methods from PBE and r²SCAN to hybrids and G₀W₀, it took 0.3 eV off the gap in the median, and up to 1.4. Here k is in the reciprocal axes of the conventional cell."]}, "run_times": {"this_calculation": ["ABINIT, r²SCAN single point (13 atoms, 15 k-points, spin-polarised, light settings): 7.7 min on 16 vCPUs (Intel Xeon).", "The learned potential PET-OMat, finite-difference Hessian to precondition DFT's relaxation, 2 runs (13 atoms): 9 to 10 s each on 4 vCPUs (AMD EPYC).", "ABINIT, r²SCAN relaxation, 2 runs (13 atoms): 23 min (48 k-points, 3 steps) and 25 min (15 k-points, 4 steps) on 16 vCPUs (Intel Xeon).", "ABINIT, r²SCAN single point with band energies (13 atoms, 25 k-points, bands at 73 k-points): 14 min on 16 vCPUs (Intel Xeon).", "Together these used 19 vCPU-hours."]}}